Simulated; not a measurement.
{"material": "perovskite BaZrO₃ with 1 Al for Zr and 1 interstitial H in 8 formula units, in the lowest arrangement found, stress-free", "wanted": "its permittivity, soft modes and gap, as a capacitor's dielectric", "series": ["perovskite BaMO₃ with 1 Al for M and 1 interstitial H in 8 formula units, in the lowest arrangement found, stress-free: M changes", "perovskite BaZrO₃ with 1 Al for Zr in 8 formula units, made neutral, in the lowest arrangement found, stress-free: what makes it neutral changes", "perovskite BaZrO₃ with 1 M for Zr and 1 interstitial H in 8 formula units, in the lowest arrangement found, stress-free: M changes", "perovskite AZrO₃ with 1 Al for Zr and 1 interstitial H in 8 formula units, in the lowest arrangement found, stress-free: A changes"], "method": "Plane-wave PAW DFT in VASP 6.6.1 (a patched build, r10), at 0 K and without spin, in a neutral periodic cell, Ba₈Zr₇AlHO₂₄. It has a cutoff of 600 eV, mostly the GW potentials, a correction for Pulay stress, and 8 k-points, moved a quarter of a step off Γ. The learned potential PET-MAD relaxed all 4 distinct arrangements of the added and missing atoms. It then searched for distortions from 37 shaken starts, and PBEsol relaxed its lowest minimum. Each functional relaxed the atoms and the lattice itself, and went on downhill wherever a vibration at Γ was unstable, alone or with a strain, whose stiffness was taken from the learned potential. So only distortions with this cell's period were tried. Force constants are by central differences: along all 120 directions in PBEsol, and along the soft and polar ones (23 in r²SCAN+rVV10 and 26 in the LDA) in the others, with PBEsol's between the rest. Optical permittivities and Born charges are by perturbation theory, which VASP doesn't have for meta-GGAs. So each permittivity that is labelled r²SCAN+rVV10 has that functional's structure and forces, but PBEsol's optical part and Born charges on that structure. For fields of 1 MV/cm, the atoms are relaxed at fixed strain under the field's forces on their zero-field Born charges, with the symmetry that the field leaves. Gaps are on a finer mesh through Γ. A hybrid's is for the r²SCAN+rVV10 structure, as PBEsol's gap there plus the hybrid's change from it on a coarse mesh. The dielectric-dependent hybrid is PBE0 with its share of exact exchange set to 1 over PBEsol's mean optical permittivity there.", "definitions": "Permittivities are relative and at fixed strain, for one domain with classical ions at 0 K, and have no part from moving walls, hopping defects or carriers. a, b and c are the conventional axes of the ideal perovskite structure, as this cell deforms them. Where it shears them, values along a, b and c are along the three perpendicular directions that lie nearest to them. A mean is a third of the trace. A numerical range is for every force constant being 0.1 eV/Å² stiffer or softer, and a permittivity is given as over a value where a direction that carries a dipole is too flat to resolve. The permittivity between two fields is the change in electric displacement over the change in field, each applied to the relaxed cell. An axis's soft mode is the lowest transverse vibration that gives at least a tenth of the ions' permittivity along it, or else the one that gives most. Where several give about a tenth, a slight change in the forces can change which that is. A negative frequency is an imaginary one. A polar distortion is one that allows a polarisation which the ions on their ideal sites wouldn't, and may be only a dopant's off-centring. Shifts are from the nearest ideal sites, less the anions' mean shift. Their polarisation has no part from the electrons, and includes that of the atoms that move around a dopant or vacancy, which isn't ferroelectricity. Space groups hold within 0.012 Å, and coordinations are Hoppe's effective ones. A cell's framework is the bonds of the cations on Zr's sites, up to 1.3 times each one's mean length. The cell counts as its phase while it keeps most of the ideal framework's bonds, gains few others, and keeps roughly its shape, so it may be tilted, distorted, or rebuilt around a dopant.", "known_errors": ["Against measurements, where the first method is judged by marks that were set beforehand. In these checks alone, a cell with any polar distortion counts as having a 1/ε of 0, since none of the measured crystals is ferroelectric.", "1/ε of zirconates, hafnates, scandates and like perovskites at room temperature, in r²SCAN+rVV10, PBEsol and the LDA: 22 values are off by a mean 10%, 13% and 11%, or with signs −2.5%, −8% and −2.3% (mark 20%). That passes.", "1/ε between undoped oxides or their axes, in r²SCAN+rVV10, PBEsol and the LDA: 20 changes are off by 23%, 24% and 26% of their mean size (mark 50%); the sign is right in 20, 20 and 20 of 20 (mark 80%). That passes. Scored again afterwards, with each polar cell's own permittivity: 20 changes are off by 24%, 26% and 26% of their mean size; the sign is right in 20, 19 and 20 of 20.", "1/ε with doping or alloying, in rutile, perovskites and MgO, where Al in rutile has only a sign, in r²SCAN+rVV10, PBEsol and the LDA: 7 changes are off by 132%, 122% and 136% of their mean size (mark 50%); the sign is right in 8, 5 and 7 of 10 (mark 80%). That misses. Scored again afterwards, with each polar cell's own permittivity: 7 changes are off by 62%, 72% and 63% of their mean size; the sign is right in 8, 6 and 7 of 10.", "The permittivity in a field has no check against measurements for such oxides.", "Undoped oxides' soft modes at room temperature, in r²SCAN+rVV10, PBEsol and the LDA: 11 values are off by a mean 17%, 27% and 15%, or with signs −14%, −27% and −9% (mark 15%). That misses.", "Undoped oxides' lattice constants at room temperature, in r²SCAN+rVV10, PBEsol and the LDA: 12 values are off by a mean 0.2%, 0.3% and 1.2%, or with signs −0.2%, −0.3% and −1.2% (mark 0.5%). That passes.", "Undoped oxides' optical permittivity, which for the first method is PBEsol's on its structure, in r²SCAN+rVV10, PBEsol and the LDA: 7 values are off by a mean 15%, 16% and 15%, or with signs 15%, 16% and 15% (mark 10%). That misses.", "Undoped oxides' gaps, mostly optical ones, in HSE06, the dielectric-dependent hybrid, r²SCAN+rVV10, PBEsol and the LDA: 18 values are off by a mean 8%, 6%, 29%, 42% and 40%, or with signs −2.6%, 3.0%, −29%, −42% and −40% (mark 10%); 11 changes are off by 38%, 20%, 38%, 48% and 43% of their mean size (mark 50%); the sign is right in 10, 11, 10, 9 and 10 of 11 (mark 80%). That passes.", "A ferroelectric cell's permittivity is that of one frozen domain. So a dopant or strain that makes it more polar can lower it here, and yet raise it at room temperature, by bringing the Curie point nearer. No such permittivity has a check against measurements.", "A finer k-mesh moved a soft mode's force constant by up to 0.1 eV/Å² in rutile, anatase and SrTiO₃, which is about 3% of a permittivity of 100, and 30% of one of 1,000. Equivalent axes can differ by as much. Four cases were repeated whole on finer meshes, which moved their gaps by under 1%.", "In the first 63 repeats in Quantum ESPRESSO, with other potentials, PBEsol's 1/ε differed by a median 3%. Soft crystals differed more: KTaO₃'s permittivity was about 330 here and 2,500 there, and BaO's 109 and 75.", "A doped cell is one arrangement, and not an average over them. So the arrangement, and the cell's shape, can decide the sign of a change, and of a trend with the share.", "The learned potential slightly favours polar forms. Of the first 135 cells that were searched again from another seed, two ended lower, by 1 and 4 meV per formula unit. "], "doubts": ["Some of these results are doubtful; see the notes after them."], "static_permittivity_along_a_b_c": {"r²SCAN+rVV10": [43.0, 43.7, 40.2], "PBEsol": [52.6, 47.2, 45.7], "LDA": [46.3, 41.9, 40.8]}, "mean_static_permittivity": {"r²SCAN+rVV10": 42.3, "PBEsol": 48.5, "LDA": 43.0}, "principal_static_permittivities": {"r²SCAN+rVV10": [39.9, 43.2, 43.7], "PBEsol": [45.1, 46.8, 53.6], "LDA": [39.8, 41.0, 48.2]}, "optical_permittivity_along_a_b_c": {"PBEsol on the r²SCAN+rVV10 structure": [4.8, 4.82, 4.83], "PBEsol": [4.8, 4.84, 4.83], "LDA": [4.79, 4.83, 4.82]}, "along a (the most polarisable axis in PBEsol)": {"static_permittivity's_numerical_range": {"r²SCAN+rVV10": [41.6, 44.6], "PBEsol": [48.9, "no upper bound"], "LDA": [43.7, "no upper bound"]}, "permittivity_between_fields_of_±1_MV_per_cm": {"r²SCAN+rVV10": 42.9, "PBEsol": 52.3, "LDA": 46.7}, "polarisation_gained_in_each_field_uC_per_cm2": {"r²SCAN+rVV10": [3.67, 3.75], "PBEsol": [4.6, 4.49], "LDA": [4.17, 3.92]}, "energy_stored_in_each_field_J_per_cm3": {"r²SCAN+rVV10": [1.83, 1.87], "PBEsol": [2.3, 2.23], "LDA": [2.12, 1.94]}}, "soft_mode_along_a_b_c_per_cm": {"r²SCAN+rVV10": [115, 122, 120], "PBEsol": [108, 119, 111], "LDA": [111, 138, 119]}, "its_share_of_the_ions'_permittivity": {"r²SCAN+rVV10": [0.2, 0.19, 0.26], "PBEsol": [0.33, 0.18, 0.11], "LDA": [0.11, 0.11, 0.22]}, "the_cell's_lowest_and_highest_optical_vibration_per_cm": {"PBEsol": [30, 2904]}, "gap_eV": {"r²SCAN+rVV10": 3.56, "PBEsol": 3.1, "LDA": 3.13, "HSE06": 4.58, "dielectric-dependent hybrid": 4.95}, "dielectric-dependent_hybrid's_share_of_exact_exchange": 0.208, "space_group": {"r²SCAN+rVV10": "Pm, whose arrangement is itself polar", "PBEsol": "P1, with a polar distortion", "LDA": "P1, with a polar distortion"}, "a_b_c_A": {"r²SCAN+rVV10": [4.179, 4.17, 4.156], "PBEsol": [4.163, 4.162, 4.138], "LDA": [4.131, 4.13, 4.104]}, "angles_deg": {"r²SCAN+rVV10": [90.0, 90.5, 90.0], "PBEsol": [90.0, 90.5, 90.0], "LDA": [90.0, 90.6, 89.9]}, "volume_per_formula_unit_A3": {"r²SCAN+rVV10": 72.44, "PBEsol": 71.7, "LDA": 70.01}, "mean_polar_shift_of_Zr_along_a_b_c_A": {"r²SCAN+rVV10": [0.036, 0.0, -0.008], "PBEsol": [0.036, 0.0, -0.01], "LDA": [0.032, 0.001, -0.01]}, "polarisation_of_the_ions'_shifts_by_formal_charges_uC_per_cm2": {"r²SCAN+rVV10": 1.8, "PBEsol": 2.0, "LDA": 1.5}, "mean_angle_at_the_anions_that_join_octahedra_deg": {"r²SCAN+rVV10": 176.3, "PBEsol": 172.8, "LDA": 171.5}, "what_explains_them_in_r²SCAN+rVV10": {"by_element": {"Ba": {"mean_bond_A": 2.941, "shortest_bond_A": 2.814, "coordination": 11.8, "largest_shift_A": 0.09, "mean_PBEsol_born_charge_along_a_b_c_e": [2.78, 2.72, 2.76]}, "Zr": {"mean_bond_A": 2.093, "shortest_bond_A": 2.029, "coordination": 5.9, "largest_shift_A": 0.13, "mean_PBEsol_born_charge_along_a_b_c_e": [5.87, 6.0, 6.0]}, "Al": {"mean_bond_A": 1.982, "shortest_bond_A": 1.874, "coordination": 5.7, "largest_shift_A": 0.18, "mean_PBEsol_born_charge_along_a_b_c_e": [3.35, 3.79, 3.66]}, "O": {"largest_shift_A": 0.2, "mean_PBEsol_born_charge_along_a_b_c_e": [-2.81, -2.83, -2.85]}, "H": {"mean_bond_A": 0.985, "shortest_bond_A": 0.985, "coordination": 1.0, "largest_shift_A": 0.51, "mean_PBEsol_born_charge_along_a_b_c_e": [0.81, 0.37, 0.75]}}, "framework's_bonds": {"ideal": 48, "lost": 0, "new": 0}, "valence_edge": {"over_the_mean_potential_at_the_oxygen_cores_eV": 122.01, "elements'_shares": {"O": 0.99}}, "conduction_edge": {"over_the_mean_potential_at_the_oxygen_cores_eV": 125.57, "elements'_shares": {"Zr": 0.89, "Ba": 0.06, "O": 0.05}}}, "changes": {"from": "perovskite BaZrO₃, stress-free", "1000 over the mean static permittivity": {"r²SCAN+rVV10": 3.0, "PBEsol": 2.6, "LDA": 2.8, "methods_agree_on_the_sign": "yes"}, "the permittivity between fields of ±1 MV/cm along the most polarisable axis": {"r²SCAN+rVV10": -5.5, "PBEsol": -3.9, "LDA": -3.1, "methods_agree_on_the_sign": "yes"}, "the gap, in eV": {"r²SCAN+rVV10": -0.18, "PBEsol": -0.15, "LDA": -0.15, "HSE06": -0.17, "dielectric-dependent hybrid": -0.12, "methods_agree_on_the_sign": "yes"}}, "r²SCAN+rVV10_structure": {"cell_A": [[8.359, 0.0, -0.035], [0.0, 8.341, 0.0], [-0.035, 0.0, 8.313]], "fractional_positions": {"Ba": "0.0079 0.0016 0.9984; 0.0111 0.0015 0.5029; 0.0079 0.4984 0.9984; 0.0111 0.4985 0.5029; 0.4959 0.0043 0.9925; 0.5031 0.9905 0.4953; 0.4959 0.4957 0.9925; 0.5031 0.5095 0.4953", "Zr": "0.2544 0.2500 0.2523; 0.2524 0.7500 0.2483; 0.2511 0.7500 0.7502; 0.7516 0.2500 0.2494; 0.7659 0.2500 0.7475; 0.7542 0.7500 0.2468; 0.7526 0.7500 0.7494", "Al": "0.2323 0.2500 0.7611", "O": "0.2437 0.2500 0.9929; 0.0028 0.2500 0.2599; 0.2520 0.0004 0.2517; 0.2683 0.2500 0.5158; 0.0086 0.2500 0.7451; 0.2457 0.0091 0.7544; 0.2598 0.7500 0.9999; 0.0033 0.7500 0.2407; 0.2520 0.4996 0.2517; 0.2448 0.7500 0.4999; 0.0012 0.7500 0.7568; 0.2457 0.4909 0.7544; 0.7484 0.2500 0.9959; 0.5011 0.2500 0.2422; 0.7522 0.0005 0.2493; 0.7377 0.2500 0.5010; 0.4862 0.2500 0.7483; 0.7490 0.0017 0.7483; 0.7430 0.7500 0.9980; 0.5020 0.7500 0.2579; 0.7522 0.4995 0.2493; 0.7587 0.7500 0.4989; 0.5005 0.7500 0.7406; 0.7490 0.4983 0.7483", "H": "0.4417 0.2500 0.6382"}}, "notes_on_the_results": {"doubts": ["In PBEsol and the LDA a vibration that carries a dipole is so soft that the static permittivity along a (the most polarisable axis in PBEsol) is uncertain by more than 20%.", "The cell has a polar distortion in PBEsol and the LDA but not in r²SCAN+rVV10, so their static permittivities may lie on opposite sides of a polar instability.", "In PBEsol and the LDA the cell is polar, so its permittivity may be a frozen ferroelectric's, and far from that at room temperature.", "In r²SCAN+rVV10 a vibration is so flat that the space group, and the directions of any tilts or polarisation, aren't settled."]}, "run_times": ["a search with the learned potential PET-MAD (41 atoms): 221 s on 16 vCPUs (Intel Xeon).", "PBEsol relaxation in VASP, 2 runs (41 atoms): 689 to 708 s each on 32 vCPUs (AMD EPYC, Intel Xeon).", "PBEsol forces on displaced atoms in VASP, 15 runs (41 atoms): 1,107 to 3,294 s each on 32 vCPUs (AMD EPYC, Intel Xeon).", "r²SCAN+rVV10 relaxation in VASP, 3 runs (41 atoms): 1,320 to 2,228 s each on 32 vCPUs (AMD EPYC, Intel Xeon).", "PBEsol permittivity and Born charges by perturbation theory in VASP, 2 runs (41 atoms): 2,094 to 2,363 s each on 32 vCPUs (AMD EPYC, Intel Xeon).", "r²SCAN+rVV10 forces on displaced atoms in VASP, 6 runs (41 atoms): 993 to 1,665 s each on 32 vCPUs (AMD EPYC).", "r²SCAN+rVV10 relaxation under constant forces in VASP, 5 runs (41 atoms): 1,098 to 1,837 s each on 32 vCPUs (AMD EPYC).", "r²SCAN+rVV10 levels on a fine mesh in VASP (41 atoms): 997 s on 32 vCPUs (AMD EPYC).", "PBEsol relaxation under constant forces in VASP, 2 runs (41 atoms): 466 to 953 s each on 32 vCPUs (Intel Xeon).", "PBEsol levels on a fine mesh in VASP, 2 runs (41 atoms): 407 to 756 s each on 32 vCPUs (AMD EPYC, Intel Xeon).", "LDA relaxation in VASP (41 atoms): 830 s on 32 vCPUs (AMD EPYC).", "LDA forces on displaced atoms in VASP, 5 runs (41 atoms): 274 to 1,669 s each on 32 vCPUs (AMD EPYC, Intel Xeon).", "LDA permittivity and Born charges by perturbation theory in VASP (41 atoms): 1,673 s on 32 vCPUs (Intel Xeon).", "LDA relaxation under constant forces in VASP, 2 runs (41 atoms): 403 to 588 s each on 32 vCPUs (AMD EPYC).", "LDA levels on a fine mesh in VASP (41 atoms): 626 s on 32 vCPUs (AMD EPYC).", "HSE06 single point in VASP (41 atoms): 1,077 s on 32 vCPUs (AMD EPYC).", "dielectric-dependent hybrid single point in VASP (41 atoms): 801 s on 32 vCPUs (AMD EPYC)."]}